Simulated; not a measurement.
{"formula": "Pt9InAl2", "space_group": "P4/mmm", "property": "orbital make-up of the electronic states", "method": {"name": "r²SCAN, with Löwdin's projections of the states", "program": "our DFT code", "known_error": "In our tests on 61 crystals, our DFT code and VASP agreed within 0.05 eV on a centre and 1 point on a share nine times in ten, but another choice of orbitals often changes a share by 10 to 60% of itself, and typically moves a centre by 0.1 eV, or by 0.3 for an early metal's d and 0.7 for a metal's p."}, "notes": ["Our DFT code projects the states on free atoms' orbitals, made orthogonal by Löwdin's method, and our own script averages over energy, so counts and shares are approximate.", "A shell's centre is the mean energy of the middle 80% of its filled states, over all its element's atoms, and its marks are the means around their 10% and 90% points. Its count includes its share of the bonds, so a formally empty shell has one too.", "Energies are from the Fermi level, and states are counted down to −12 eV, or −17 for In 5s, In 5p and Al 3p. A shell may have gaps between its marks, so its centre is a mean and needn't be a level. Weight in a distant band can pull a mark far out, and the centre too.", "Densities of states are of both spins, and are converged to about 5%, except beside narrow peaks and in dips. Those at the Fermi level are averaged over about 0.1 eV, so beside a steep edge they take in its tail.", "The rest of the states lies in shells that aren't named, such as most elements' outer s, or in no orbital, as between the atoms. Most metals' empty p shells aren't projected on, so their neighbours' counts and shares take in part of that weight.", "These states are calculated without spin–orbit coupling, which would split In 5p and Pt 5d."], "values": {"filled_shells": {"Pt 5d": {"electrons_per_atom": 9.0, "centre_eV": -3.45, "lower_mark_eV": -6.0, "upper_mark_eV": -1.1}, "In 5s": {"electrons_per_atom": 1.2, "centre_eV": -6.2, "lower_mark_eV": -9.2, "upper_mark_eV": -0.6}, "In 5p": {"electrons_per_atom": 2.1, "centre_eV": -4.73, "lower_mark_eV": -7.8, "upper_mark_eV": -1.5}, "Al 3p": {"electrons_per_atom": 2.1, "centre_eV": -5.03, "lower_mark_eV": -8.0, "upper_mark_eV": -1.7}}, "states_at_the_fermi_level_per_eV_per_atom": 0.68, "mean_states_per_eV_per_atom_in_ranges_from_the_fermi_level": {"−1.5 to 0 eV": 0.81, "−0.3 to 0 eV": 0.71, "0 to 0.3 eV": 0.59, "0 to 1.5 eV": 0.24}, "shares_at_the_fermi_level_percent": {"Pt 5d": 83, "Al 3p": 3, "In 5s": 2, "In 5p": 1, "the rest": 10}, "states_at_the_fermi_level_per_eV_per_atom_of_its_element": {"Pt 5d": 0.75, "In 5s": 0.16, "In 5p": 0.12, "Al 3p": 0.12}}, "structure": {"cell": {"a": 3.931, "c": 11.81}, "sites": [["Pt", "1a", 0, 0, 0], ["Pt", "2e", 0, 0.5, 0.5], ["Pt", "2g", 0, 0, 0.3384], ["Pt", "4i", 0, 0.5, 0.1772], ["In", "1c", 0.5, 0.5, 0], ["Al", "2h", 0.5, 0.5, 0.3352]], "relaxed_in": "r²SCAN", "starting_structure": "a calculated one from the Alexandria database"}, "ground_state": {"method": "r²SCAN", "program": "our DFT code", "energy_above_hull_meV_per_atom": 13, "magnetic_order": "none"}, "notes_on_the_results": {"notes": ["Within 1.5 eV of the Fermi level the density of states, per eV and atom and averaged over about 0.1 eV, is highest (1.31) at the lower end of that range. Within 1.5 eV of the Fermi level it is lowest (0.063) at +0.80 eV."]}, "run_times": {"this_property": ["Our DFT code, r²SCAN single point with density of states (12 atoms, 243 k-points, 1,734-point k-mesh for the density of states): 19 s on 16 vCPUs (AMD EPYC)."]}}